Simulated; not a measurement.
{"formula": "Ca2MgAu2", "space_group": "P4/mbm", "property": "electric field gradients and quadrupole couplings", "method": {"name": "r²SCAN", "program": "dft", "known_error": "These runs use's own PAW data, which differ from the ground state's."}, "notes": ["The gradients are for atoms at rest. Vzz is the tensor's principal value of largest size. A coupling is the size of eQVzz/h, for the isotope's tabulated quadrupole moment Q (Stone, IAEA, INDC(NDS)-0833, 2021).", "Spin–orbit coupling is left out, which can move the gradients at and beside Au. In our tests it moved some heavy elements' by next to nothing, and Bi's in Bi₂Se₃ by over half."], "caution": "Some of these results are doubtful; see the notes after them.", "values": {"sites": {"Ca": {"Vzz_1e21_V_per_m2": 1.58, "asymmetry": 0.64, "isotope": "43Ca", "quadrupole_coupling_size_MHz": 1.56, "highest_NQR_line_MHz": 0.32}, "Mg": {"Vzz_1e21_V_per_m2": 1.18, "asymmetry": 0.0, "isotope": "25Mg", "quadrupole_coupling_size_MHz": 5.67, "highest_NQR_line_MHz": 1.7}, "Au": {"Vzz_1e21_V_per_m2": 12.7, "asymmetry": 0.41, "Vzz_axis": "along c", "isotope": "197Au", "quadrupole_coupling_size_MHz": 168, "highest_NQR_line_MHz": 86.2}}}, "structure": {"cell": {"a": 7.673, "c": 4.159}, "sites": [["Ca", "4g", 0.1673, 0.6673, 0], ["Mg", "2b", 0, 0, 0.5], ["Au", "4h", 0.365, 0.865, 0.5]], "relaxed_in": "r²SCAN", "starting_structure": "a calculated one from the Alexandria database"}, "ground_state": {"method": "r²SCAN", "program": "dft", "energy_above_hull_meV_per_atom": 39, "magnetic_order": "none"}, "notes_on_the_results": {"notes": ["By Löwdin's projections in the DFT code, Au's d orbitals hold 9.73 electrons, and dxy + dx²−y² − (dxz + dyz)/2 − dz² is +0.01, with z along the axis of Vzz. These counts move charge from anions to cations, so they compare only between sites with like neighbours, and to about 0.03 electron. A positive imbalance makes Vzz more positive, but uneven p orbitals, which aren't counted, often outweigh it.", "The gradient at Au is less sure than the known error says. Those of linear gold(I) were 11 to 38% too small, and those of square-planar gold(III) up to 1.9 mm/s off, most of all where the measured one is near zero.", "At Ca and Mg, a coarser mesh of k-points may change the gradient by up to a quarter, or by 0.04 × 10²¹ V/m² where it is small."]}, "run_times": {"this_property": ["r²SCAN single point with electric field gradients (10 atoms, 1,620 k-points): 55 s on 4 vCPUs (Intel Xeon).", "r²SCAN single point with electric field gradients on a coarser k-mesh as a check (10 atoms, 720 k-points): 52 s on 4 vCPUs (Intel Xeon).", "r²SCAN single point (10 atoms, 350 k-points): 20 s on 4 vCPUs (AMD EPYC).", "Together these used 8.5 vCPU-minutes."]}}